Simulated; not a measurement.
{"series": "Wet etching by H₂O₂, keeping its O–O bond, with 3 further water molecules: M(OH)–OMOH", "what_changes": "the element M", "about": "These values are gathered from the members' own records, and the series may have further members that aren't given here. A pair of members is compared in the methods that have both. The methods disagree on it if two put it in opposite orders, each by more than any stated margin, and it's otherwise too close to tell if one is within that margin. Signs are counted likewise. A percentage is null where the mean size is within the margin. Agreement between methods doesn't show that they're right.", "quantities": [{"quantity": "the free-energy barrier at 25 °C, in kJ/mol, as the largest rise from the separate reactants, their complex or an intermediate", "methods_and_checks": ["Each cluster is a free molecule, whose name gives the bond that breaks after a dash, or as atoms 1 and 2 of its SMILES, and one step's rate isn't a film's etch rate. The functionals' values are def2-TZVPD single points by PySCF 2.15.1, in SMD water unless another continuum is named, on B3LYP-D4's structures, which a learned potential proposed, and with B3LYP-D4's vibrations. Any CCSD(T) is Psi4 1.11's DLPNO, with MP2's correction to the basis limit and ωB97M-V's solvation. The separate reactants are the cluster alone, and the etchant with its waters, each at 1 mol/L but for water, which is pure. Every method's barrier is along the path whose top is the lowest found by ωB97M-V, though it may start from a minimum beside that path, and every method's highest free energy is on that same path, which needn't be the lowest by the other methods. These calculations missed their check against measurements. ωB97M-V's barriers are 13 kJ/mol (17%) off on average for molecules in water, and order 49 of 53 clearly different pairs rightly, but its differences are about as far off as the measured ones are large. Against films' etch rates it's 27 kJ/mol (30%) off for Si, Ge and their compounds, and 44 (54%) too low for metals' oxides. It orders only 24 of 35 clear pairs of films rightly, and wrongly makes nitride faster than silica in dilute HF, and Ge slower than Si in H₂O₂.", {"for": ["Sn(OH)–OSnOH"], "about": "A metal starts with at most four neighbours here, fewer than it has in many solids, and so may react far more easily than its film. Its levels include its uptake of water, which is taken to be fast, so they aren't like for like with a nonmetal's. It can take up only the case's own few waters, which it shares with any second metal, so it may still have too few."}], "members": [{"member": "Ge(OH)–OGeOH", "note": "Associative.", "ωB97M-V": 36.7, "PBE0-D3(BJ)": 37.6, "r²SCAN-D4": 37.0, "LC-ωPBE-D3(BJ)": 35.1, "ωB97M-V in C-PCM": 41.7}, {"member": "Sn(OH)–OSnOH", "note": "Binding first.", "ωB97M-V": 38.1, "PBE0-D3(BJ)": 37.0, "r²SCAN-D4": 32.1, "LC-ωPBE-D3(BJ)": 38.4, "ωB97M-V in C-PCM": 37.5}], "agreement": {"margin": 4.0, "all methods": {"on_each_member's_sign": {"agree": 2, "disagree": 0}, "on_each_pair's_order": {"agree": 0, "disagree": 0, "too_close_to_tell": 1}}, "PBE0-D3(BJ) against ωB97M-V": {"on_each_member's_sign": {"agree": 2, "disagree": 0}, "on_each_pair's_order": {"agree": 0, "disagree": 0, "too_close_to_tell": 1}, "mean_difference": -0.1, "mean_absolute_difference_as_percent_of_the_mean_size": 2.7, "mean_absolute_difference_in_changes_between_members_as_percent_of_their_mean_size": null}, "r²SCAN-D4 against ωB97M-V": {"on_each_member's_sign": {"agree": 2, "disagree": 0}, "on_each_pair's_order": {"agree": 0, "disagree": 0, "too_close_to_tell": 1}, "mean_difference": -2.85, "mean_absolute_difference_as_percent_of_the_mean_size": 8.4, "mean_absolute_difference_in_changes_between_members_as_percent_of_their_mean_size": null}, "LC-ωPBE-D3(BJ) against ωB97M-V": {"on_each_member's_sign": {"agree": 2, "disagree": 0}, "on_each_pair's_order": {"agree": 0, "disagree": 0, "too_close_to_tell": 1}, "mean_difference": -0.65, "mean_absolute_difference_as_percent_of_the_mean_size": 2.5, "mean_absolute_difference_in_changes_between_members_as_percent_of_their_mean_size": null}, "ωB97M-V in C-PCM against ωB97M-V": {"on_each_member's_sign": {"agree": 2, "disagree": 0}, "on_each_pair's_order": {"agree": 0, "disagree": 0, "too_close_to_tell": 1}, "mean_difference": 2.2, "mean_absolute_difference_as_percent_of_the_mean_size": 7.5, "mean_absolute_difference_in_changes_between_members_as_percent_of_their_mean_size": null}}}, {"quantity": "the path's highest free energy above the separate reactants at 25 °C, in kJ/mol", "methods_and_checks": ["Each cluster is a free molecule, whose name gives the bond that breaks after a dash, or as atoms 1 and 2 of its SMILES, and one step's rate isn't a film's etch rate. The functionals' values are def2-TZVPD single points by PySCF 2.15.1, in SMD water unless another continuum is named, on B3LYP-D4's structures, which a learned potential proposed, and with B3LYP-D4's vibrations. Any CCSD(T) is Psi4 1.11's DLPNO, with MP2's correction to the basis limit and ωB97M-V's solvation. The separate reactants are the cluster alone, and the etchant with its waters, each at 1 mol/L but for water, which is pure. Every method's barrier is along the path whose top is the lowest found by ωB97M-V, though it may start from a minimum beside that path, and every method's highest free energy is on that same path, which needn't be the lowest by the other methods. These calculations missed their check against measurements. ωB97M-V's barriers are 13 kJ/mol (17%) off on average for molecules in water, and order 49 of 53 clearly different pairs rightly, but its differences are about as far off as the measured ones are large. Against films' etch rates it's 27 kJ/mol (30%) off for Si, Ge and their compounds, and 44 (54%) too low for metals' oxides. It orders only 24 of 35 clear pairs of films rightly, and wrongly makes nitride faster than silica in dilute HF, and Ge slower than Si in H₂O₂.", {"for": ["Sn(OH)–OSnOH"], "about": "A metal starts with at most four neighbours here, fewer than it has in many solids, and so may react far more easily than its film. Its levels include its uptake of water, which is taken to be fast, so they aren't like for like with a nonmetal's. It can take up only the case's own few waters, which it shares with any second metal, so it may still have too few."}], "members": [{"member": "Ge(OH)–OGeOH", "ωB97M-V": 34.3, "PBE0-D3(BJ)": 29.4, "r²SCAN-D4": 26.9, "LC-ωPBE-D3(BJ)": 31.2, "ωB97M-V in C-PCM": 38.2}, {"member": "Sn(OH)–OSnOH", "ωB97M-V": -40.3, "PBE0-D3(BJ)": -43.2, "r²SCAN-D4": -63.6, "LC-ωPBE-D3(BJ)": -42.1, "ωB97M-V in C-PCM": -57.9}], "agreement": {"margin": 4.0, "all methods": {"on_each_member's_sign": {"agree": 2, "disagree": 0}, "on_each_pair's_order": {"agree": 1, "disagree": 0}}, "PBE0-D3(BJ) against ωB97M-V": {"on_each_member's_sign": {"agree": 2, "disagree": 0}, "on_each_pair's_order": {"agree": 1, "disagree": 0}, "mean_difference": -3.9, "mean_absolute_difference_as_percent_of_the_mean_size": 10.5, "mean_absolute_difference_in_changes_between_members_as_percent_of_their_mean_size": 2.7}, "r²SCAN-D4 against ωB97M-V": {"on_each_member's_sign": {"agree": 2, "disagree": 0}, "on_each_pair's_order": {"agree": 1, "disagree": 0}, "mean_difference": -15.4, "mean_absolute_difference_as_percent_of_the_mean_size": 41.2, "mean_absolute_difference_in_changes_between_members_as_percent_of_their_mean_size": 21.3}, "LC-ωPBE-D3(BJ) against ωB97M-V": {"on_each_member's_sign": {"agree": 2, "disagree": 0}, "on_each_pair's_order": {"agree": 1, "disagree": 0}, "mean_difference": -2.45, "mean_absolute_difference_as_percent_of_the_mean_size": 6.6, "mean_absolute_difference_in_changes_between_members_as_percent_of_their_mean_size": 1.7}, "ωB97M-V in C-PCM against ωB97M-V": {"on_each_member's_sign": {"agree": 2, "disagree": 0}, "on_each_pair's_order": {"agree": 1, "disagree": 0}, "mean_difference": -6.85, "mean_absolute_difference_as_percent_of_the_mean_size": 28.8, "mean_absolute_difference_in_changes_between_members_as_percent_of_their_mean_size": 28.8}}}, {"quantity": "the free energy of the whole reaction with the neutral reagent, between separate molecules with no explicit water at 25 °C, in kJ/mol", "methods_and_checks": ["Each cluster is a free molecule, whose name gives the bond that breaks after a dash, or as atoms 1 and 2 of its SMILES, and one step's rate isn't a film's etch rate. The functionals' values are def2-TZVPD single points by PySCF 2.15.1, in SMD water unless another continuum is named, on B3LYP-D4's structures, which a learned potential proposed, and with B3LYP-D4's vibrations. Any CCSD(T) is Psi4 1.11's DLPNO, with MP2's correction to the basis limit and ωB97M-V's solvation. The separate reactants are the cluster alone, and the etchant with its waters, each at 1 mol/L but for water, which is pure.", "Against eight measured equilibria, ωB97M-V's net reactions are 28 kJ/mol (109%) too favourable for the four in which HF replaces a borate's OH, and 6 (47%) off on average for the rest."]}]}